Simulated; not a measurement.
{"formula": "LaAu2GaAl", "space_group": "P4/nmm", "property": "Bader charges", "method": {"name": "r²SCAN, with Bader's analysis of the density", "program": "our DFT code", "known_error": "In our tests on over 100 crystals, our DFT code's and VASP's mean charges of an element differed by 0.01 e in the median, and by about 0.3 e at most, in perchlorates, where our DFT code's match a calculation with all the electrons."}, "notes": ["Sites are numbered by element in the order of the structure's list, and are given only where an element's atoms differ by 0.05 e or more.", "A Bader charge is not an oxidation state: in a salt it's usually smaller, and in an alloy it also counts how the atoms share the space.", "Our own script averages the atoms' charges, and gives any maximum of the density on a bond between two like atoms of a non-metal or metalloid to those atoms.", "Electrons between the atoms, as in an electride, count as an atom's unless the density has a maximum there.", "The values leave out spin–orbit coupling."], "structure": {"origin_choice": 2, "cell": {"a": 4.432, "c": 10.596}, "sites": [["La", "2c", 0.25, 0.25, 0.2453], ["Au", "2a", 0.75, 0.25, 0], ["Au", "2c", 0.25, 0.25, 0.6261], ["Ga", "2c", 0.25, 0.25, 0.8666], ["Al", "2b", 0.75, 0.25, 0.5]], "relaxed_in": "r²SCAN", "starting_structure": "a calculated one from the Open Quantum Materials Database"}, "values": {"mean_charges_e": {"La": 1.63, "Au": -1.76, "Ga": 0.26, "Al": 1.63}, "charges_of_unlike_sites_e": {"Au1": -0.91, "Au2": -2.61}, "mean_basin_volumes_Å3": {"La": 22.4, "Au": 28.5, "Ga": 15.7, "Al": 9.0}}, "ground_state": {"method": "r²SCAN", "program": "our DFT code", "energy_above_hull_meV_per_atom": 0, "magnetic_order": "none"}, "run_times": {"this_property": ["Our DFT code, r²SCAN single point with Bader charges (10 atoms, 432 k-points): 29 s on 4 vCPUs (AMD EPYC)."]}}